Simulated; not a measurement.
{"formula": "ZrTi2Co2", "space_group": "Cmc2_1", "property": "plasma frequency and Fermi velocity", "method": {"name": "r²SCAN", "program": "The DFT code and BoltzTraP2 26.3.1", "known_error": "In our tests on 28 metals, its plasma frequencies missed the measured ones by 13% in the median and were mostly too high, most of all in the magnets Fe and FeSn, at 1.7 and 2.6 times the measured."}, "notes": ["BoltzTraP2 interpolated the bands from 238 irreducible k-points. The sums over the Fermi surface are at 300 K, without spin–orbit coupling. The plasma frequency is Drude's, unscreened. All electrons are taken to have one mean free path λ, which isn't calculated. Correlations that make electrons heavier are left out.", "The remaining notes are on the crystal's structure and ground state.", "r²SCAN puts the magnetic metals Cr, Fe and Co too low in energy beside many of their compounds, so one that has been made can seem unstable, most of all where that element is among its competing phases."], "structure": {"cell": {"a": 3.258, "b": 11.886, "c": 8.056}, "sites": [["Zr", "4a", 0, 0.0929, 0], ["Ti", "4a", 0, 0.1856, 0.3784], ["Ti", "4a", 0, 0.3889, 0.1574], ["Co", "4a", 0, 0.2552, 0.6763], ["Co", "4a", 0, 0.4556, 0.8322]], "relaxed_in": "r²SCAN", "starting_structure": "a calculated one from the Alexandria database"}, "values": {"plasma_frequency_eV": 2.35, "rms_fermi_velocity_1e5_m_per_s": 1.95, "resistivity_times_mean_free_path_1e-16_ohm_m2": 18.8, "lowest_plasma_frequency_eV": 1.93, "highest_plasma_frequency_eV": 2.99, "resistivity_times_mean_free_path_along_best_axis_1e-16_ohm_m2": 12.1, "resistivity_times_mean_free_path_along_worst_axis_1e-16_ohm_m2": 26.9}, "ground_state": {"method": "r²SCAN", "program": "dft", "energy_above_hull_meV_per_atom": 180, "magnetic_order": "none"}, "notes_on_the_results": {"notes": ["The plasma frequency is 2.99 eV along a, 1.99 along c and 1.93 along b, with a root mean square of 2.35. On their own k-mesh, these sums have 0.87 states per eV and atom at the Fermi level.", "The resistivity times λ is 12.1 × 10⁻¹⁶ Ω m² along a, 25.0 along c and 26.9 along b, with a harmonic mean of 18.8."]}, "run_times": {"this_property": ["r²SCAN single point with band energies, 3 runs (10 atoms, 288 k-points): from 13 s (bands at 96 k-points) to 47 s (bands at 320 k-points) on 16 vCPUs (Intel Xeon), summing to 97 s.", "BoltzTraP2, band interpolation and Boltzmann transport, 2 runs (10 atoms, 9 bands): 4 s (96 irreducible k-points) and 4 s (238 irreducible k-points) on 4 vCPUs (AMD EPYC).", "Together these used 26 vCPU-minutes."]}}